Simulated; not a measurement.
{"formula": "MgS", "space_group": "R3m", "property": "point defect", "of": {"defect": "Cl on S's site", "site": ["S", "3a", 0, 0, 0.5282]}, "method": {"name": "r²SCAN supercell at one k-point, searched from several starting structures in PBEsol, corrected for its size, and set against HSE06's band edges", "program": "VASP 6.6.1, with our DFT code for the band edges and the permittivity, and pydefect 0.10.1 for the correction"}, "notes": ["Aligned by the mean electrostatic potential, HSE06's valence-band top lies 0.44 eV below r²SCAN's, and its conduction-band bottom 0.04 eV below r²SCAN's, whose gap is 4.13 eV with the supercell's settings. Unless it is said below, a deep level stays put while those edges move, so its depth changes by that edge's shift.", "The remaining notes are on the crystal's structure and ground state.", "The gap in r²SCAN is typically 20 to 30% too narrow, by our tests."], "caution": "Some of these results are doubtful; see the notes after them.", "values": {"host_band_gap_eV": 4.53, "stable_charges": [1, 0], "further_charges_may_be_stable": true, "transition_levels": [{"charges": "+1/0", "above_valence_band_eV": null, "below_conduction_band_eV": null}], "formation_energy_with_fermi_level_at_valence_band_top_eV": {"+1": -2.54, "0": null}, "formation_energy_with_fermi_level_in_mid_gap_eV": -0.27, "growth_for_these_energies": {"favours_the_defect": "most", "chemical_potentials_from_elements_at_0_K_eV": {"Cl": -3.27, "S": -3.3}, "in_equilibrium_with": ["elemental Mg", "solid Mg₂SCl₂ from Alexandria"]}}, "structure": {"cell": {"a": 4.019, "c": 29.198}, "sites": [["Mg", "3a", 0, 0, 0], ["Mg", "3a", 0, 0, 0.2217], ["Mg", "3a", 0, 0, 0.4442], ["S", "3a", 0, 0, 0.084], ["S", "3a", 0, 0, 0.306], ["S", "3a", 0, 0, 0.5282]], "relaxed_in": "r²SCAN", "starting_structure": "a calculated one from the Alexandria database"}, "ground_state": {"method": "r²SCAN", "program": "our DFT code", "energy_above_hull_meV_per_atom": 26, "magnetic_order": "none"}, "notes_on_the_results": {"notes": ["Charges from +1 to −1 were calculated, in a supercell of 48 atoms whose images lie 10.6 Å apart. There, at one mean-value k-point, away from Γ, VASP relaxed 13 defect structures with PBEsol, and then, with r²SCAN, the best at each charge that the defect held. A relaxation stops, often at its first step in the second functional, once it is predicted to gain under 4 meV more in the first or 8 meV in the second, and that gain is counted. One that runs out of steps may have up to 50 meV left. The size correction (after Kumagai and Oba) uses a static permittivity of 6.2 to 6.5 by axis. Of three sites it is on the one that is lowest at a charge of +1, by 0.02 and 0.04 eV in PBEsol. Its other charges were started only there, and on another site its levels may differ.", "The level (+1/0) isn't settled: at a charge of 0, the search for a trapped electron found only one that has at most a quarter of its orbital on any one atom, and whose depth this method can't give. Such a carrier can still be a small polaron that one atom shares with its neighbours. By r²SCAN or r²SCAN+rVV10, with the self-interaction taken out, most that we examined had over two thirds of their orbital on seven atoms. Whatever that state's energy, the charges +1 and −1 cross 4.48 eV above the valence-band top and 0.05 eV below the conduction-band bottom, so the donor level is at least that deep.", "At a charge of +1, it has 4 Mg at 2.63 Å, where S had 4 Mg at 2.45 Å. At a charge of −1, it has 4 Mg at 2.43 to 2.90 Å, where S had 4 Mg at 2.45 Å, and lies 0.7 Å off the site.", "These further numbers aren't settled. A state at a charge of 0 isn't counted, since a carrier might trap itself more deeply. If it is counted, then by r²SCAN's own states, at +1, 0 and −1, (+1/0) lies 0.11 eV below the conduction-band bottom. At a charge of 0 the search for a trapped electron found one that is bound by 0.48 eV, but only 18% of it lies on its leading atom. The distortion that traps the electron costs 1.49 eV, so that its light would peak at 2.56 eV.", "Whether a charge more negative than 0 is stable isn't known, since that turns on an energy that this method can't give.", "These numbers aren't settled, and are only for information. With the Fermi level at the valence-band top, the formation energy came out at 1.90 eV or less at a charge of 0 and 6.42 eV at −1. A bound isn't a run's energy, but that of the next charge with a weakly bound carrier added.", "Cl₂ is taken as no richer than at 1000 K and 1 bar, and all else is at 0 K. With the Fermi level less than 2.54 eV above the valence-band top its energy is below zero, so it would form until it had pushed the Fermi level back.", "Only the nearest neighbours are listed, so longer bonds may be left out. HSE06 often makes so wide a gap too narrow, by a few tenths of an eV or, in the widest, by over 2 eV, so levels may lie further from one edge or both than is given, and one just inside the true gap may be missed. The edges' error also passes into the formation energies of charged states, and of those with a shallow or localised carrier.", "The remaining notes are on the crystal's structure and ground state.", "The crystal lies 26 meV per atom above another structure of this formula, a measured one (COD 9008672) in space group Fm-3m."], "on_the_method": {"known_error": "Twenty donors' levels were 0.15 eV from measured ones on average, but the seven deeper than 0.1 eV were 0.4 off and the worst 1.4; formation energies were 0.5 eV off for Schottky and Frenkel pairs, nearly all in halides, and a like calculation of neutral oxygen vacancies was 0.8 eV off."}}, "run_times": {"this_property": ["Our DFT code, r²SCAN single point (6 atoms, 100 k-points): 4 s on 4 vCPUs (AMD EPYC).", "Our DFT code, HSE06 single point with band energies (6 atoms, 49 k-points, bands at 1 k-point): 17 s on 16 vCPUs (AMD EPYC).", "Our DFT code, r²SCAN single point with band energies (6 atoms, 147 k-points, bands at 4 k-points): 5 s on 4 vCPUs (AMD EPYC).", "Our DFT code, r²SCAN DFPT Γ-point phonons, permittivity and Born charges with their ground state (6 atoms, 100 k-points, further k-points of its own for the field's response): 11 s on 16 vCPUs (AMD EPYC).", "pydefect, finite-size charge corrections, 15 runs: 2 s each on 4 vCPUs, summing to 30 s.", "Its runs, timed or not, include those on the perfect crystal, and any on an element, but not those behind its hull of competing phases."]}}